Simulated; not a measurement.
{"formula": "SnS2", "space_group": "P-3m1", "property": "point defect", "of": {"defect": "Cl on S's site"}, "method": {"name": "HSE06 supercell at one k-point, with the atoms held where r²SCAN+rVV10 left them after a search in PBEsol, and corrected for its size", "program": "VASP 6.6.1, with our DFT code for the band gap and the permittivities, and pydefect 0.10.1 for the correction", "known_error": "Twenty donors' levels were 0.13 eV from measured ones on average, but the eight deeper than 0.1 eV were 0.3 off and the worst 1.2."}, "notes": ["Charges from +1 to −1 were calculated, in a supercell of 54 atoms whose images lie 11.0 Å apart. There, at one mean-value k-point, away from Γ, VASP relaxed nine defect structures with PBEsol, and then, with r²SCAN+rVV10, the best at each charge that the defect held. A relaxation stops, often at its first step in the second functional, once it is predicted to gain under 4 meV more in the first or 8 meV in the second, and that gain is counted. One that runs out of steps may have up to 50 meV left. The size correction (after Kumagai and Oba) uses a static permittivity of 5.6 to 17.0 by axis.", "VASP then ran HSE06 on four of the defect's structures and on the perfect cell, with the atoms held. Those are the states that were stable in r²SCAN or might become so, and the hybrid hasn't tested any other charge. The valence-band top is the perfect cell's highest level, moved by r²SCAN's step from its k-point to the true top, and the gap of 2.3 eV is HSE06's by our DFT code. These values leave out spin–orbit coupling, which hardly changes the ground state's gap.", "Only the nearest neighbours are listed, so longer bonds may be left out.", "The remaining notes are on the crystal's structure and ground state.", "The gap in r²SCAN+rVV10 is typically 20 to 30% too narrow, by our tests."], "caution": "Some of these results are doubtful; see the notes after them.", "values": {"host_band_gap_eV": 2.32, "stable_charges": [1, 0], "further_charges_may_be_stable": true, "transition_levels": [{"charges": "+1/0", "above_valence_band_eV": null, "below_conduction_band_eV": null}]}, "structure": {"cell": {"a": 3.661, "c": 5.965}, "sites": [["Sn", "1a", 0, 0, 0], ["S", "2d", "1/3", "2/3", 0.2455]], "relaxed_in": "r²SCAN+rVV10", "starting_structure": "a measured one from the Crystallography Open Database"}, "ground_state": {"method": "r²SCAN+rVV10", "program": "our DFT code", "energy_above_hull_meV_per_atom": 0, "magnetic_order": "none"}, "notes_on_the_results": {"notes": ["As the Fermi level rises through the gap, the defect's charge goes from +1 to 0. (+1/0) isn't settled: at a charge of 0, the study in r²SCAN, with self-interaction taken out, traps its electron, and the hybrid binds it less than that study does, and by under 0.6 eV if at all, on a structure from that study. Whatever that state's energy, the charges +1 and −1 cross 2.30 eV above the valence-band top and 0.02 eV below the conduction-band bottom, so the donor level is at least that deep. It isn't known whether the defect can turn negative.", "Counting from the valence-band top, the study from r²SCAN+rVV10's energies, in the same gap, has (+1/0) at 1.89 eV. That study's energy at a charge of 0 isn't plain r²SCAN's, whose self-interaction tends to spread a carrier. The trapped electron's energy is taken from its orbital, as calculated in the same structure without that carrier. Not all of that study's levels are settled.", "At a charge of +1, it has 3 Sn at 2.73 to 2.78 Å, where S had 3 Sn at 2.57 Å.", "With self-interaction taken out, the study in r²SCAN traps an electron 0.43 eV from the conduction-band bottom, at a charge of 0. Methods can differ by half an eV or more on such a carrier, even on one structure.", "At a charge of −1 the extra electrons spread widely from each of the search's usual starting structures that settled in PBEsol, whose conduction band lies too low. So four distorted starting structures were relaxed again at a k-point where that band lies 0.23 eV higher. The lowest structure that kept those electrons localised was relaxed in r²SCAN+rVV10 at the usual k-point, and kept them there too.", "These further numbers aren't settled. A state at a charge of 0 isn't counted, since a carrier is bound less than in r²SCAN with its self-interaction taken out. If it is counted, then by HSE06's own states, at +1, 0 and −1, (+1/0) lies 0.17 eV below the conduction-band bottom.", "No starting structure put a second electron into the first one's distortion, so a state with two may lie lower than any here, which would deepen its level or add one."]}, "run_times": {"this_property": ["Our DFT code, r²SCAN single point, 2 runs (3 atoms): 3 s (196 k-points) and 4 s (700 k-points) on 4 vCPUs.", "Our DFT code, r²SCAN single point with band energies, 4 runs (3 atoms): from 3 s (196 k-points, bands at 32 k-points) to 7 s (288 k-points, bands at 4 k-points) on 4 vCPUs, summing to 18 s.", "Our DFT code, HSE06 single point with band energies (3 atoms, 196 k-points, bands at 3 k-points): 13 s on 16 vCPUs (AMD EPYC).", "Our DFT code, r²SCAN DFPT Γ-point phonons, permittivity and Born charges with their ground state (3 atoms, 243 k-points, further k-points of its own for the field's response): 20 s on 4 vCPUs (AMD EPYC).", "pydefect, finite-size charge corrections, 15 runs: 2 to 6 s each on 4 vCPUs, summing to 41 s.", "Its runs, timed or not, include those on the perfect crystal, and the semilocal search for the defect's structures."]}}